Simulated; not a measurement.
{"material": "amorphous Al₈₆Nb₉W₅ oxide", "family": "optical oxide films and glasses", "design": {"base": "Al", "second": "W", "second_percent": 5, "third": "Nb", "third_percent": 9, "fourth": null, "fourth_percent": 0}, "nominal_atomic_percent": {"Al": 32.27, "Nb": 3.38, "O": 62.48, "W": 1.88}, "method": "One cell of this glass, which learned potentials quenched from the melt and DFT then relaxed. One cell's values scatter about the glass's. Springs kept the hot anions from pairing. So fast a quench leaves more disorder than a real glass has, and the composition may really crystallise or unmix. VASP then calculated the cells in r²SCAN+rVV10 at one k-point, without spin. A cell counts as relaxed if no force is over 0.15 eV/Å. A learned potential proposes how the ions follow a strain or a field, and directions in which it slides are pinned. That can leave one cell's modulus a fifth too high. The moduli are Voigt's averages, an upper bound. Neighbours are counted within 1.32 times the cation's usual distance to its three nearest anions, and their means are over the cations. The mean bond length averages each kind of bond's median. The formation energy is from the elements' crystals and molecules, whose runs had their own cutoff and k-meshes, with no correction. The electrons' responses are plain r²SCAN's. The spectrum is of independent electrons on a finer mesh, with the empty bands raised by HSE06's shift. Tauc's line is fitted where α is 30,000 to 200,000 per cm, and no gap is given where it ends well below the cells' lowest transitions. The index is at 633 nm, from ε∞ in a finite field, with that spectrum's dispersion.", "check_against_measurements": {"summary": "Against measurements on dense films and bulk glasses of oxides and oxynitrides, this method's mean error, and its root-mean-square error in a change, were: density 1% low and 5% (45 cases); Young's modulus 18% low and 21% (29 cases); index 1% high and 3% (34 cases); dielectric constant κ 3% low and 37% (76 cases); Tauc gap 13% low and 23% (31 cases, and 1 with no value). Over amorphous materials of all sorts, they were 1% high and 2% for 50 bond lengths, and 1% high and 13% for 53 coordination numbers. No formation energy or thermal conductivity was compared.", "properties": {"density": {"bar": "met", "least_change_taken_as_resolved": "12%"}, "Young's modulus": {"bar": "missed, with an error in a change of 21% (23% among films), against a bar of 11% and 64% for predicting no change", "least_change_taken_as_resolved": "26%"}, "refractive index": {"bar": "missed, with an error in a change of 4.1% among films, against a bar of 3.5% and 19% for predicting no change", "least_change_taken_as_resolved": "7%"}, "dielectric constant κ": {"bar": "missed, with an error in a change of 37% (45% among films), against a bar of 15% and 90% for predicting no change", "least_change_taken_as_resolved": "57%"}, "Tauc gap": {"bar": "missed, with an error in a change of 23%, against a bar of 9% and 39% for predicting no change", "least_change_taken_as_resolved": "26%"}, "mean bond length": {"bar": "missed, with an error in a change of 2.7% among films, against a bar of 2% and 22% for predicting no change", "least_change_taken_as_resolved": "4%"}, "mean coordination number": {"bar": "missed, with an error in a change of 13% (15% among films), against a bar of 10% and 69% for predicting no change", "least_change_taken_as_resolved": "17%"}}}, "atoms_in_the_cell": {"Al": 33, "Nb": 3, "O": 63, "W": 2}, "density_g_per_cm3": 3.767, "youngs_modulus_gpa": 151.385, "mean_coordination": 4.789, "mean_bond_length_angstrom": 1.822, "formation_energy_ev_per_atom": -3.121, "static_dielectric_constant": 10.902, "refractive_index": 1.783, "tauc_gap_ev": 4.178, "bulk_modulus_gpa": 127.046, "shear_modulus_gpa": 58.162, "electronic_dielectric_constant": 3.095, "hse06_gap_between_levels_at_gamma_ev": 4.089, "failures": [], "structure_from_the_learned_potential": {"cubic_cell_side_angstrom": 10.404, "positions_angstrom": {"Al": [[6.006, 5.515, 9.854], [8.667, 0.146, 6.057], [0.652, 6.134, 3.954], [0.627, 0.205, 0.895], [2.482, 2.252, 0.774], [2.984, 0.057, 5.089], [10.271, 4.608, 7.463], [5.551, 8.07, 5.428], [5.745, 4.105, 4.797], [6.066, 8.582, 0.684], [3.86, 2.207, 3.792], [3.527, 9.902, 1.909], [6.752, 6.571, 3.046], [7.517, 2.269, 3.816], [2.009, 0.202, 8.507], [0.541, 2.72, 3.188], [1.23, 8.159, 1.811], [0.664, 1.838, 5.869], [4.088, 6.897, 2.676], [2.687, 7.29, 5.382], [7.2, 3.172, 10.253], [3.777, 8.46, 7.572], [9.852, 1.793, 8.715], [2.4, 4.016, 5.437], [2.233, 2.956, 8.493], [4.866, 4.12, 2.11], [3.025, 5.376, 10.372], [9.312, 4.171, 4.953], [8.563, 7.395, 5.463], [4.136, 5.375, 7.411], [0.376, 9.347, 4.307], [4.735, 0.58, 9.604], [6.993, 4.249, 7.142]], "Nb": [[9.516, 5.378, 1.402], [0.648, 7.571, 9.057], [5.757, 1.004, 6.223]], "O": [[3.294, 1.743, 9.489], [1.203, 7.835, 4.523], [3.163, 8.999, 5.99], [3.685, 5.511, 1.614], [0.819, 8.794, 0.258], [3.636, 2.807, 2.052], [5.611, 5.262, 3.334], [8.681, 4.305, 6.734], [5.659, 5.261, 6.444], [4.731, 9.766, 0.65], [3.215, 6.824, 7.056], [9.717, 2.274, 4.418], [6.51, 7.218, 9.825], [3.991, 3.838, 4.685], [9.281, 0.009, 0.635], [2.298, 3.817, 10.182], [7.929, 7.134, 7.082], [9.539, 6.071, 4.891], [8.317, 1.883, 9.577], [6.099, 1.663, 0.165], [0.487, 9.596, 2.594], [10.377, 4.433, 3.21], [5.988, 4.322, 0.753], [6.216, 2.922, 6.262], [7.528, 1.052, 5.105], [7.654, 3.982, 4.33], [5.718, 2.593, 3.542], [0.286, 6.27, 7.709], [1.196, 0.237, 5.123], [8.216, 6.426, 2.168], [5.514, 8.093, 7.286], [9.7, 1.22, 6.974], [1.874, 1.571, 7.289], [7.569, 9.827, 7.217], [3.996, 1.429, 5.6], [7.068, 9.591, 1.812], [1.938, 2.569, 4.33], [0.782, 2.092, 1.6], [2.946, 4.072, 7.229], [6.943, 4.354, 8.879], [7.005, 7.388, 4.596], [2.402, 0.425, 1.019], [8.565, 3.953, 0.785], [5.515, 0.897, 7.998], [4.243, 7.3, 4.43], [7.945, 1.714, 2.19], [0.34, 3.338, 8.562], [2.148, 6.748, 9.814], [9.262, 9.074, 5.216], [1.271, 8.989, 8.008], [3.576, 0.353, 3.44], [0.7, 0.856, 9.537], [2.97, 8.217, 2.182], [5.597, 9.794, 5.258], [3.588, 9.751, 8.71], [2.107, 5.642, 4.807], [4.397, 5.463, 9.172], [0.673, 6.582, 2.245], [9.91, 6.204, 10.265], [9.05, 8.369, 8.994], [0.586, 3.813, 5.981], [5.625, 7.45, 1.987], [6.819, 9.641, 9.728]], "W": [[7.64, 0.576, 0.826], [7.418, 8.387, 8.343]]}}, "structure_relaxed_by_dft": {"cubic_cell_side_angstrom": 10.39, "positions_angstrom": {"Al": [[6.005, 5.504, 9.852], [8.653, 0.152, 6.038], [0.656, 6.123, 3.945], [0.638, 0.206, 0.89], [2.479, 2.254, 0.772], [2.977, 0.061, 5.09], [10.251, 4.601, 7.445], [5.546, 8.049, 5.427], [5.735, 4.104, 4.791], [6.07, 8.561, 0.684], [3.846, 2.206, 3.79], [3.533, 9.888, 1.908], [6.752, 6.558, 3.04], [7.497, 2.266, 3.795], [2.003, 0.202, 8.485], [0.54, 2.707, 3.182], [1.235, 8.143, 1.798], [0.66, 1.839, 5.86], [4.082, 6.878, 2.68], [2.677, 7.284, 5.384], [7.184, 3.161, 10.247], [3.766, 8.449, 7.579], [9.835, 1.789, 8.703], [2.394, 4.009, 5.437], [2.221, 2.956, 8.489], [4.866, 4.102, 2.123], [3.019, 5.376, 10.362], [9.299, 4.16, 4.937], [8.557, 7.379, 5.454], [4.132, 5.367, 7.41], [0.369, 9.335, 4.298], [4.724, 0.592, 9.6], [6.981, 4.246, 7.133]], "Nb": [[9.519, 5.361, 1.39], [0.643, 7.569, 9.035], [5.751, 0.997, 6.217]], "O": [[3.29, 1.76, 9.477], [1.2, 7.827, 4.52], [3.165, 8.992, 5.994], [3.674, 5.498, 1.62], [0.821, 8.788, 0.248], [3.622, 2.806, 2.052], [5.598, 5.263, 3.334], [8.666, 4.295, 6.718], [5.651, 5.264, 6.437], [4.74, 9.755, 0.652], [3.213, 6.817, 7.054], [9.703, 2.267, 4.415], [6.51, 7.209, 9.812], [3.981, 3.834, 4.685], [9.284, 0.023, 0.644], [2.273, 3.823, 10.175], [7.921, 7.121, 7.071], [9.532, 6.056, 4.883], [8.299, 1.864, 9.567], [6.079, 1.665, 0.162], [0.496, 9.579, 2.587], [10.372, 4.421, 3.21], [5.983, 4.311, 0.764], [6.209, 2.922, 6.248], [7.511, 1.049, 5.084], [7.641, 3.976, 4.312], [5.7, 2.601, 3.525], [0.281, 6.259, 7.693], [1.188, 0.238, 5.118], [8.219, 6.401, 2.172], [5.512, 8.083, 7.293], [9.679, 1.226, 6.969], [1.871, 1.573, 7.274], [7.555, 9.832, 7.206], [3.995, 1.429, 5.593], [7.1, 9.538, 1.802], [1.934, 2.559, 4.327], [0.779, 2.085, 1.594], [2.938, 4.07, 7.228], [6.927, 4.341, 8.869], [6.998, 7.373, 4.593], [2.413, 0.428, 1.016], [8.555, 3.946, 0.771], [5.5, 0.894, 7.994], [4.234, 7.29, 4.432], [7.906, 1.704, 2.174], [0.327, 3.336, 8.549], [2.155, 6.75, 9.788], [9.242, 9.059, 5.206], [1.258, 8.989, 7.981], [3.571, 0.351, 3.44], [0.708, 0.867, 9.521], [2.973, 8.205, 2.173], [5.596, 9.769, 5.252], [3.577, 9.741, 8.713], [2.105, 5.636, 4.811], [4.397, 5.455, 9.17], [0.687, 6.565, 2.235], [9.89, 6.226, 10.251], [9.041, 8.369, 8.97], [0.582, 3.804, 5.971], [5.619, 7.429, 1.981], [6.817, 9.641, 9.71]], "W": [[7.627, 0.558, 0.797], [7.397, 8.379, 8.321]]}}, "run_times": ["melt and quench on the learned potential PET-MAD-S 1.6 (with VASP's single points, to correct its pressure), 6 runs (101 to 102 atoms): 5,245 to 10,788 s each on 4 vCPUs (AMD EPYC).", "r²SCAN+rVV10 relaxation in VASP, 6 runs (101 to 102 atoms): 240 to 647 s each on 16 vCPUs (AMD EPYC).", "r²SCAN response to a field in VASP, 4 runs (101 to 102 atoms): 1,058 to 2,208 s each on 16 vCPUs (AMD EPYC).", "r²SCAN+rVV10 force constants in VASP, 4 runs (101 to 102 atoms): 423 to 700 s each on 16 vCPUs (AMD EPYC, Intel Xeon).", "r²SCAN+rVV10 elastic constants in VASP, 6 runs (101 to 102 atoms): 622 to 1,693 s each on 16 vCPUs (AMD EPYC, Intel Xeon).", "HSE06 levels in VASP, 4 runs (101 to 102 atoms): 159 to 303 s each on 16 vCPUs (AMD EPYC, Intel Xeon).", "r²SCAN optical spectrum in VASP, 4 runs (101 to 102 atoms): 570 to 771 s each on 16 vCPUs (AMD EPYC)."]}